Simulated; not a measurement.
{"formula": "LiGaO2", "space_group": "Pna2_1", "property": "the elastic constants, and the bulk, shear and Young's moduli", "method": {"name": "small strains, starting from the crystal as relaxed in optB88-vdW", "program": "VASP 6.6.1", "run_in": "optB88-vdW", "as_run": ["VASP strained the relaxed crystal, in optB88-vdW."], "in_general": "The cell is strained slightly along each independent direction, its atoms are relaxed, and the elastic constants are read from the stresses, in the ground state's own method and magnetic order. The moduli are Hill's means for a dense polycrystal at 0 K. They say how a perfect crystal gives at first, and nothing of when it yields or breaks. Our DFT code, VASP or ABINIT gives the forces and stresses, and our own scripts fit the constants to them. Outside our DFT code they also relax the atoms, and they correct VASP's stress for its cutoff."}, "notes": ["VASP strained the relaxed crystal, in optB88-vdW."], "values": {"bulk_modulus_in_GPa": 91, "shear_modulus_in_GPa": 48, "Young's_modulus_in_GPa": 122}, "structure": {"cell": {"a": 5.435, "b": 6.385, "c": 5.057}, "sites": [["Li", "4a", 0.0821, 0.1245, 0], ["Ga", "4a", 0.0835, 0.6259, -0.0038], ["O", "4a", 0.0714, 0.6149, 0.6253], ["O", "4a", 0.0894, 0.1355, 0.6081]], "relaxed_in": "optB88-vdW", "starting_structure": "a measured one from the Crystallography Open Database"}, "notes_on_the_results": {"notes": ["Elastic constants in GPa (atoms relaxed under strains of about 1%, x along a and y in the plane of a and b): C₁₁ = 171, C₁₂ = 69.7, C₁₃ = 52.8, C₂₂ = 142, C₂₃ = 52.2, C₃₃ = 160, C₄₄ = 48.6, C₅₅ = 41.3, C₆₆ = 50.5.", "A polycrystal, by Hill's mean: bulk modulus 91.0 GPa, shear modulus 47.6 GPa, Young's modulus 122 GPa, Poisson's ratio 0.28."]}, "run_times": {"this_calculation": ["The learned potential PET-OMat, finite-difference Hessian to precondition DFT's relaxation, 7 runs (16 atoms): 10 to 15 s each on 4 vCPUs (AMD EPYC), summing to 94 s.", "VASP, optB88-vdW relaxation in a fixed cell for the elastic constants, 7 runs (16 atoms, 120 k-points): from 75 s (2 steps) to 3.1 min (3 steps) on 32 vCPUs, summing to 18 min.", "Together these used 9.7 vCPU-hours."]}}